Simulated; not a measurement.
{"formula": "PaHIBr", "space_group": "R3m", "property": "electric field gradients and quadrupole couplings", "method": {"name": "r²SCAN+rVV10", "program": "dft", "known_error": "In our tests on 74 crystals, none a known magnet or with a U, 83 quadrupole couplings lay typically 10% from the measured ones, but small ones can be far off, and in four salts with nearly degenerate d orbitals Fe's Mössbauer splittings were mostly 1.6 to 3 times too large."}, "notes": ["The gradients are for atoms at rest. Vzz is the tensor's principal value of largest size. A coupling is the size of eQVzz/h, for the isotope's tabulated quadrupole moment Q (Stone, IAEA, INDC(NDS)-0833, 2021).", "Spin–orbit coupling is left out, which can move the gradients at and beside Pa and I. In our tests it moved some heavy elements' by next to nothing, and Bi's in Bi₂Se₃ by over half.", "The gradients are those of the magnetic state, whose order, uneven filling of the orbitals or slight distortion can give a site a gradient or an asymmetry that the structure's symmetry forbids. Where it makes a site's atoms differ, the largest is given. An NQR line leaves out the hyperfine field of that order, which would split it.", "Our tests had no ²H.", "The remaining notes are on the crystal's structure and ground state.", "Few compounds of Pa have been made, so a missing competing phase is likelier than usual.", "A partly filled 5f shell has several states in r²SCAN, and a calculation can end in one that is up to 0.1 eV per atom above the lowest, with another gap and another ranking of the magnetic orders. In our tests, r²SCAN's volumes for metals with moments on uranium, plutonium or americium ran from 6% too small to 15% too large.", "The ground state's moments on protactinium are the spins alone, without the orbital moments that spin–orbit coupling brings. The real moments on protactinium, and their order, may be quite different, and in many such metals they vanish.", "DFT can miss strong correlation in the 5f bands of protactinium, so the real states at the Fermi level may be quite different.", "Without a U, r²SCAN+rVV10 can turn an insulating oxide or halide with moments into a metal.", "r²SCAN+rVV10 can give a metal moments that are too large, or that the real one lacks, and can choose the wrong order."], "caution": "Some of these results are doubtful; see the notes after them.", "values": {"sites": {"Pa": {"Vzz_1e21_V_per_m2": null}, "H": {"Vzz_1e21_V_per_m2": -0.43, "asymmetry": 0.0, "isotope": "2H", "quadrupole_coupling_size_MHz": 0.03, "highest_NQR_line_MHz": 0.022}, "I": {"Vzz_1e21_V_per_m2": 6.26, "asymmetry": 0.0, "isotope": "127I", "quadrupole_coupling_size_MHz": 104, "highest_NQR_line_MHz": 31.2}, "Br": {"Vzz_1e21_V_per_m2": 1.02, "asymmetry": 0.0, "Vzz_axis": "along c", "isotope": "79Br", "quadrupole_coupling_size_MHz": 7.62, "highest_NQR_line_MHz": 3.81}}}, "structure": {"cell": {"a": 3.923, "c": 22.762}, "sites": [["Pa", "3a", 0, 0, 0], ["H", "3a", 0, 0, 0.3344], ["I", "3a", 0, 0, 0.7657], ["Br", "3a", 0, 0, 0.5778]], "relaxed_in": "r²SCAN+rVV10", "starting_structure": "a calculated one from the Alexandria database"}, "ground_state": {"method": "r²SCAN+rVV10", "program": "dft", "energy_above_hull_meV_per_atom": 5, "magnetic_order": "ferromagnetic", "kind_of_order_is_decided_in_this_method": false}, "notes_on_the_results": {"notes": ["In 10²¹ V/m², Vzz comes out as +28.6 (asymmetry 0.00) at Pa. That isn't given as a value, since the f shell may be partly filled, and this calculation can't be relied on for which of its orbitals are filled.", "By Löwdin's projections, Br's p orbital along the axis of Vzz holds 1.74 electrons, and the two across it 1.74 each on average. These counts move charge from anions to cations, so they compare only between sites with like neighbours, and to about 0.03 electron. In our tests an imbalance of under 0.2 electron followed the gradient poorly.", "At H and I, a coarser mesh of k-points may change the gradient by up to a quarter, or by 0.04 × 10²¹ V/m² where it is small.", "The remaining notes are on the crystal's structure and ground state.", "The magnetic order is undecided, since the lowest states are too close to rank with confidence."]}, "run_times": {"this_property": ["r²SCAN+rVV10 single point with electric field gradients, 2 runs (4 atoms, spin-polarised): 71 s (4,624 k-points) and 2.1 min (10,800 k-points) on 16 vCPUs (AMD EPYC).", "r²SCAN+rVV10 single point (4 atoms, 2,646 k-points, spin-polarised): 48 s on 16 vCPUs (AMD EPYC).", "Together these used 65 vCPU-minutes."]}}